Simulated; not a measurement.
{"material": "ZrO2 with Mo on 12.5% of the cation sites and compensating vacancies on 6.25% of the cation sites, stress-free", "wanted": "its permittivity, stiffness and piezoelectric constants", "series": ["Fluorite oxides with 4 Mo on cation sites and 2 cation vacancies, in a cell of 32 formula units, stress-free: the host changes", "ZrO2 with 2n Mo on cation sites and n cation vacancies, in a cell of 32 formula units, stress-free: the number n changes"], "method": "Plane-wave PAW DFT in our DFT code, at 0 K, in a neutral periodic cell of 32 formula units, Zr26Mo4O64, with a smooth cutoff centred at 570 eV (510 in HSE06). Structures were searched with the learned potential PET-MAD, and relaxed on the forces of r²SCAN+rVV10. The cations are in one fixed quasi-random arrangement. Vacancies and guest anions are on the lowest sites that a search of each stress-free phase found. The search for the tetragonal phase leans against forms in which Hf and Zr lose their eighth bond, so such a form can lie lower. The cell's edges are relaxed and its angles held, but for the monoclinic one. Values in r²SCAN, PBEsol, LDA and HSE06 are each relaxed again in that functional, on its own lattice. Gaps are between the last filled and the first empty level on four k-points that include Γ, after a search for lower electronic states. Optical permittivities and Born charges are by perturbation theory, on k-points that our DFT code refines. The ions' harmonic response, the stiffness and the Berry phases are by finite differences on the k-point (¼, ¼, ¼), and in HSE06 on those four points.", "definitions": "Permittivities are relative and at fixed strain, stiffnesses are at fixed field, and piezoelectric constants are the proper ones. All are those of one domain, with no part from moving walls, hopping defects or a change of phase. Axes 1, 2 and 3 are x, y and z, which lie along or near each cell's a, b and c. In the polar phase a is the long axis, and c points along the polarisation as counted from the fluorite structure. The tetragonal phase has a cell like the fluorite's, and its fourfold axis is that of its largest shift, which is usually a. d33f is along c, with the plane across it clamped. A mean is a third of the trace. The effective polar frequency is that at which one vibration with all the Born charges' strength would give the ions' part of the permittivity. The shifts are means along axis 3, for a field or a strain along it, and linearity is tested only there. Coordinations are Hoppe's effective ones.", "known_errors": ["Mean errors of r²SCAN+rVV10 against measurements at room temperature, with marks that were set beforehand: monoclinic and polar fluorites' static permittivity, 17% on 4 values (mark 25%); bulk yttria-stabilised zirconia's static permittivity, 21% on 4 values (mark 20%) and 44% on 1 change with doping, which misses; doped tetragonal and cubic films' static permittivity, 41% on 6 values (mark 25%), which misses; yttria-stabilised zirconia's optical permittivity, 9% on 1 value (mark 10%).", "For HfO2 and its alloys alone, the sizes were off by these amounts: static permittivity −31 to +145% (8 values).", "For ZrO2 and its alloys alone, the sizes were off by these amounts: static permittivity −11 to +27% (6 values); optical permittivity +9% (1 value).", "Laboratories differ by up to about half on these permittivities. Stiffnesses, piezoelectric constants, strained films and uncompensated vacancies weren't checked against measurements.", "Against denser k-meshes, in one or two doped cells, the semilocal permittivities, stiffnesses and e33 moved by 0.2% at most, and the shears' e by under 2%, but the one k-point splits tetragonal HfO2's two equal principal values by up to 6%.", "In 16 polar cells VASP, along our DFT code's patterns of shifts, differed on average by 2.9% in the ions' part of ε33, 3.7% in e33 and 0.6% in C33.", "In 3 doped hafnias, the standard deviation between two or three quasi-random arrangements was 0 to 2% in the monoclinic phase's mean static permittivity, 1 to 5% in the polar one's, 18 to 39% in the tetragonal one's and 7 to 43% in e33.", "In 5 doped zirconias, the standard deviation between two or three quasi-random arrangements was 0 to 1% in the monoclinic phase's mean static permittivity, 1 to 10% in the polar one's, 2 to 7% in the tetragonal one's and 3 to 32% in e33."], "doubts": ["Some of these results are doubtful; see the notes after them."], "phases": {"polar orthorhombic (Pca2₁)": {"mean_static_permittivity": {"r²SCAN+rVV10": 30.2, "r²SCAN": 30.0, "PBEsol": 32.0, "LDA": 29.0, "HSE06": 30.6}, "static_permittivity_11_22_33": {"r²SCAN+rVV10": [22.6, 30.9, 36.9], "r²SCAN": [23.0, 31.8, 35.3], "PBEsol": [24.3, 33.7, 38.0], "LDA": [22.9, 31.1, 32.9], "HSE06": [21.5, 31.8, 38.4]}, "mean_optical_permittivity": {"r²SCAN+rVV10": 5.18, "r²SCAN": 5.13, "PBEsol": 5.68, "LDA": 5.73, "HSE06": 4.66}, "e33_C_per_m2": {"r²SCAN+rVV10": -1.65, "r²SCAN": -1.17, "PBEsol": -1.75, "LDA": -1.33, "HSE06": -0.39}, "e31_C_per_m2": {"r²SCAN+rVV10": -2.37, "r²SCAN": -2.18, "PBEsol": -2.6, "LDA": -1.48, "HSE06": -1.41}, "e32_C_per_m2": {"r²SCAN+rVV10": -2.47, "r²SCAN": -1.98, "PBEsol": -2.4, "LDA": -1.95, "HSE06": -1.62}, "e15_C_per_m2": {"r²SCAN+rVV10": -0.35, "r²SCAN": -0.45, "PBEsol": -0.39, "LDA": -0.2, "HSE06": -0.28}, "e24_C_per_m2": {"r²SCAN+rVV10": 0.7, "r²SCAN": 0.66, "PBEsol": 0.7, "LDA": 0.88, "HSE06": 0.61}, "d33_pm_per_V": {"r²SCAN+rVV10": -1.9, "r²SCAN": -0.8, "PBEsol": -2.4, "LDA": -1.8, "HSE06": 1.5}, "d31_pm_per_V": {"r²SCAN+rVV10": -7.7, "r²SCAN": -9.2, "PBEsol": -9.8, "LDA": -3.3, "HSE06": -5.1}, "d32_pm_per_V": {"r²SCAN+rVV10": -5.0, "r²SCAN": -3.2, "PBEsol": -4.4, "LDA": -4.3, "HSE06": -4.4}, "d15_pm_per_V": {"r²SCAN+rVV10": -8.0, "r²SCAN": -13.0, "PBEsol": -10.0, "LDA": -3.6, "HSE06": -9.8}, "d24_pm_per_V": {"r²SCAN+rVV10": 14.1, "r²SCAN": 12.7, "PBEsol": 14.9, "LDA": 14.9, "HSE06": 10.2}, "d33f_pm_per_V": {"r²SCAN+rVV10": -5.18, "r²SCAN": -3.79, "PBEsol": -5.85, "LDA": -4.21, "HSE06": -1.05}, "C11_C22_C33_GPa": {"r²SCAN+rVV10": [227, 300, 316], "r²SCAN": [211, 301, 315], "PBEsol": [207, 288, 297], "LDA": [270, 318, 326], "HSE06": [189, 310, 313]}, "C23_C13_C12_GPa": {"r²SCAN+rVV10": [104, 70, 93], "r²SCAN": [108, 67, 92], "PBEsol": [98, 62, 87], "LDA": [116, 93, 117], "HSE06": [112, 57, 85]}, "C44_C55_C66_GPa": {"r²SCAN+rVV10": [61, 40, 75], "r²SCAN": [61, 35, 68], "PBEsol": [58, 35, 72], "LDA": [66, 53, 89], "HSE06": [63, 28, 58]}, "Hill_bulk_and_shear_moduli_GPa": {"r²SCAN+rVV10": [151, 69], "r²SCAN": [147, 65], "PBEsol": [140, 65], "LDA": [172, 78], "HSE06": [140, 61]}, "gap_eV": {"r²SCAN+rVV10": 2.61, "r²SCAN": 2.63, "PBEsol": 2.31, "LDA": 2.27, "HSE06": 3.71}, "lattice_constants_A": {"r²SCAN+rVV10": [5.306, 5.038, 5.091], "r²SCAN": [5.336, 5.051, 5.106], "PBEsol": [5.288, 5.032, 5.08], "LDA": [5.211, 4.999, 5.035], "HSE06": [5.362, 5.035, 5.102]}, "what_explains_them_in_r²SCAN+rVV10": {"volume_per_cation_site_A3": 34.02, "density_g_per_cm3": 5.766, "by_element": {"Mo": {"coordination": 4.6, "bond_A": 1.858, "bader_charge_e": 2.82, "mean_born_charge_e": 6.06, "shift_against_O_pm_per_MV_per_cm": 1.06, "shift_against_O_pm_per_percent_of_strain": -1.08}, "Zr": {"coordination": 6.4, "bond_A": 2.13, "bader_charge_e": 2.69, "mean_born_charge_e": 5.46, "shift_against_O_pm_per_MV_per_cm": 1.75, "shift_against_O_pm_per_percent_of_strain": -1.24}, "O": {"coordination": 2.8, "bond_A": 2.072, "bader_charge_e": -1.27, "mean_born_charge_e": -2.6}}, "largest_shear_stress_that_the_held_shape_leaves_GPa": 1.0, "anions'_mean_polar_shift_A": 0.217, "vacancies'_and_guest_anions'_sites": [{"what": "cation vacancy", "bonded_sites": ["O", "O", "O", "O", "O", "O", "O"], "nearest_dopant_A": 3.4, "nearest_vacancy_A": 3.7}, {"what": "cation vacancy", "bonded_sites": ["O", "O", "O", "O", "O", "O", "O"], "nearest_dopant_A": 3.4, "nearest_vacancy_A": 3.7}], "effective_polar_frequency_per_cm": 275, "ions'_part_of_the_permittivity_33": {"linear": 31.8, "between fields of ±1 MV/cm": 36.7}, "with_the_ions_clamped": {"e33_C_per_m2": 0.54, "C33_GPa": 418}, "ions'_part_of_e33_C_per_m2": {"linear": -2.19, "between strains of ±0.5%": -2.23}}}, "tetragonal (P4₂/nmc)": {"mean_static_permittivity": {"r²SCAN+rVV10": 33.7, "r²SCAN": 34.0, "PBEsol": 34.7, "LDA": 34.8, "HSE06": 32.1}, "static_permittivity's_principal_values": {"r²SCAN+rVV10": [25.9, 35.0, 40.1], "r²SCAN": [26.2, 34.6, 41.1], "PBEsol": [29.0, 35.8, 39.4], "LDA": [28.3, 36.6, 39.4], "HSE06": [25.8, 32.9, 37.7]}, "mean_optical_permittivity": {"r²SCAN+rVV10": 5.2, "r²SCAN": 5.16, "PBEsol": 5.69, "LDA": 5.75, "HSE06": 4.74}, "Hill_bulk_and_shear_moduli_GPa": {"r²SCAN+rVV10": [168, 52]}, "gap_eV": {"r²SCAN+rVV10": 2.67, "r²SCAN": 2.71, "PBEsol": 2.39, "LDA": 2.33, "HSE06": 3.94}, "lattice_constants_A": {"r²SCAN+rVV10": [5.096, 5.1, 5.194], "r²SCAN": [5.11, 5.115, 5.215], "PBEsol": [5.089, 5.096, 5.175], "LDA": [5.045, 5.052, 5.12], "HSE06": [5.099, 5.105, 5.197]}, "share_of_Hf_and_Zr_with_eight_bonds_of_those_that_vacancies_allow": {"r²SCAN+rVV10": 0.62, "r²SCAN": 0.58, "PBEsol": 0.58, "LDA": 0.58, "HSE06": 0.54}, "what_explains_them_in_r²SCAN+rVV10": {"volume_per_cation_site_A3": 33.75, "density_g_per_cm3": 5.811, "by_element": {"Mo": {"coordination": 4.6, "bond_A": 1.838, "bader_charge_e": 2.83, "mean_born_charge_e": 6.14, "shift_against_O_pm_per_MV_per_cm": 0.53}, "Zr": {"coordination": 6.6, "bond_A": 2.147, "bader_charge_e": 2.7, "mean_born_charge_e": 5.5, "shift_against_O_pm_per_MV_per_cm": 0.93}, "O": {"coordination": 2.8, "bond_A": 2.072, "bader_charge_e": -1.27, "mean_born_charge_e": -2.62}}, "largest_shear_stress_that_the_held_shape_leaves_GPa": 1.3, "anions'_mean_tetragonal_shift_along_a_b_c_A": [0.12, 0.11, 0.22], "vacancies'_and_guest_anions'_sites": [{"what": "cation vacancy", "bonded_sites": ["O", "O", "O", "O", "O", "O", "O", "O"], "nearest_dopant_A": 3.6, "nearest_vacancy_A": 6.3}, {"what": "cation vacancy", "bonded_sites": ["O", "O", "O", "O", "O", "O", "O", "O"], "nearest_dopant_A": 3.6, "nearest_vacancy_A": 6.3}], "effective_polar_frequency_per_cm": 258, "ions'_part_of_the_permittivity_33": {"linear": 21.3, "between fields of ±1 MV/cm": 21.3}}}, "monoclinic (P2₁/c)": {"mean_static_permittivity": {"r²SCAN+rVV10": 21.3, "r²SCAN": 21.7, "PBEsol": 22.8, "LDA": 21.2, "HSE06": 21.0}, "static_permittivity's_principal_values": {"r²SCAN+rVV10": [17.3, 23.0, 23.7], "r²SCAN": [17.9, 22.6, 24.7], "PBEsol": [18.3, 24.8, 25.5], "LDA": [17.3, 23.1, 23.4], "HSE06": [17.7, 21.6, 23.6]}, "mean_optical_permittivity": {"r²SCAN+rVV10": 5.07, "r²SCAN": 5.0, "PBEsol": 5.54, "LDA": 5.59, "HSE06": 4.56}, "Hill_bulk_and_shear_moduli_GPa": {"r²SCAN+rVV10": [139, 74]}, "gap_eV": {"r²SCAN+rVV10": 2.16, "r²SCAN": 2.25, "PBEsol": 1.89, "LDA": 1.78, "HSE06": 3.63}, "lattice_constants_A": {"r²SCAN+rVV10": [5.323, 5.089, 5.196], "r²SCAN": [5.364, 5.115, 5.194], "PBEsol": [5.318, 5.088, 5.182], "LDA": [5.25, 5.043, 5.149], "HSE06": [5.383, 5.118, 5.162]}, "what_explains_them_in_r²SCAN+rVV10": {"angles_deg": [90.0, 90.0, 98.6], "volume_per_cation_site_A3": 34.79, "density_g_per_cm3": 5.637, "by_element": {"Mo": {"coordination": 4.5, "bond_A": 1.849, "bader_charge_e": 2.82, "mean_born_charge_e": 5.97, "shift_against_O_pm_per_MV_per_cm": 0.61}, "Zr": {"coordination": 6.5, "bond_A": 2.133, "bader_charge_e": 2.68, "mean_born_charge_e": 5.41, "shift_against_O_pm_per_MV_per_cm": 0.67}, "O": {"coordination": 2.9, "bond_A": 2.074, "bader_charge_e": -1.27, "mean_born_charge_e": -2.57}}, "largest_shear_stress_that_the_held_shape_leaves_GPa": 0.9, "vacancies'_and_guest_anions'_sites": [{"what": "cation vacancy", "bonded_sites": ["O", "O", "O", "O", "O", "O", "O"], "nearest_dopant_A": 3.3, "nearest_vacancy_A": 3.9}, {"what": "cation vacancy", "bonded_sites": ["O", "O", "O", "O", "O", "O", "O"], "nearest_dopant_A": 3.3, "nearest_vacancy_A": 3.9}], "effective_polar_frequency_per_cm": 337, "ions'_part_of_the_permittivity_33": {"linear": 18.1, "between fields of ±1 MV/cm": 18.2}}}}, "changes": {"from": "ZrO2, stress-free", "the polar phase's mean static permittivity": {"r²SCAN+rVV10": 5.2, "r²SCAN": 4.2, "PBEsol": 5.6, "LDA": 4.5, "HSE06": 5.8, "methods_agree_on_the_sign": "yes"}, "the polar phase's e33, in C/m²": {"r²SCAN+rVV10": 0.01, "r²SCAN": 0.31, "PBEsol": -0.19, "LDA": 0.45, "HSE06": 1.02, "methods_agree_on_the_sign": "no"}, "the polar phase's d33 with its plane clamped, in pm/V": {"r²SCAN+rVV10": -0.75, "r²SCAN": 0.11, "PBEsol": -1.56, "LDA": 0.55, "HSE06": 2.51, "methods_agree_on_the_sign": "no"}, "the tetragonal phase's mean static permittivity": {"r²SCAN+rVV10": -15.0, "r²SCAN": -22.8, "PBEsol": -16.8, "LDA": -5.4, "HSE06": -20.2, "methods_agree_on_the_sign": "yes"}, "the monoclinic phase's mean static permittivity": {"r²SCAN+rVV10": 1.5, "r²SCAN": 1.6, "PBEsol": 2.2, "LDA": 1.7, "HSE06": 1.8, "methods_agree_on_the_sign": "yes"}}, "r²SCAN+rVV10_structure_of_the_polar_phase": {"cell_A": [[10.611, 0.0, 0.0], [0.0, 10.075, 0.0], [0.0, 0.0, 10.181]], "fractional_positions": {"Mo": "0.9486 0.0112 0.0048; 0.7703 0.4881 0.7602; 0.4705 0.5006 0.4913; 0.5371 0.2316 0.2140", "Zr": "0.9777 0.9910 0.5003; 0.0172 0.7651 0.7567; 0.0142 0.7679 0.2545; 0.9877 0.4912 0.9988; 0.9836 0.5025 0.5000; 0.0204 0.2567 0.7476; 0.0013 0.2615 0.2559; 0.7592 0.9850 0.7513; 0.7332 0.7672 0.0113; 0.7437 0.7619 0.4873; 0.7696 0.4996 0.2368; 0.7533 0.2489 0.4987; 0.4824 0.9743 0.9932; 0.4909 0.9941 0.5058; 0.5070 0.7494 0.7457; 0.5219 0.7691 0.2502; 0.4888 0.4854 0.0111; 0.5374 0.2552 0.7622; 0.2641 0.9938 0.7550; 0.2614 0.9918 0.2469; 0.2316 0.7546 0.0053; 0.2343 0.7644 0.5024; 0.2701 0.4919 0.7563; 0.2528 0.4928 0.2497; 0.2404 0.2530 0.0009; 0.2291 0.2502 0.4949", "O": "0.8602 0.8592 0.8782; 0.8859 0.8550 0.6288; 0.8764 0.8534 0.3797; 0.9017 0.8606 0.1093; 0.9303 0.5915 0.8177; 0.8095 0.5879 0.5894; 0.9263 0.6029 0.3318; 0.8251 0.6010 0.0719; 0.8592 0.3701 0.8613; 0.9056 0.3563 0.6168; 0.8502 0.3747 0.3731; 0.8963 0.3705 0.1278; 0.9390 0.0853 0.8306; 0.8245 0.0941 0.5939; 0.9168 0.1265 0.3643; 0.8151 0.0880 0.0492; 0.6102 0.8712 0.8716; 0.6364 0.8811 0.6247; 0.6061 0.8862 0.3858; 0.6256 0.8938 0.1201; 0.6919 0.6389 0.8186; 0.5591 0.6359 0.5713; 0.6810 0.6591 0.3204; 0.5757 0.6519 0.0763; 0.6165 0.4083 0.8775; 0.6803 0.3728 0.6526; 0.5981 0.4124 0.4265; 0.6106 0.4017 0.1651; 0.6769 0.1416 0.8206; 0.5790 0.1601 0.5674; 0.6702 0.1950 0.3109; 0.5634 0.1528 0.0653; 0.3617 0.8515 0.8733; 0.3887 0.8588 0.6249; 0.3635 0.8722 0.3744; 0.3845 0.8495 0.1235; 0.4317 0.5940 0.8350; 0.3171 0.6032 0.5867; 0.4262 0.6010 0.3388; 0.3222 0.5842 0.0803; 0.3687 0.3523 0.8823; 0.4205 0.3834 0.6286; 0.3410 0.3864 0.3966; 0.3882 0.3403 0.1415; 0.4335 0.0877 0.8215; 0.3244 0.0976 0.5736; 0.4356 0.1185 0.3131; 0.3167 0.0826 0.0673; 0.1124 0.8921 0.8863; 0.1384 0.8923 0.6313; 0.1159 0.9016 0.3790; 0.1451 0.8795 0.1369; 0.1772 0.6508 0.8318; 0.0686 0.6616 0.5790; 0.1779 0.6577 0.3337; 0.0756 0.6440 0.0870; 0.1146 0.3882 0.8768; 0.1529 0.3870 0.6282; 0.0990 0.3919 0.3755; 0.1401 0.3779 0.1248; 0.1843 0.1581 0.8274; 0.0758 0.1502 0.5834; 0.1781 0.1599 0.3185; 0.0578 0.1327 0.0779"}}, "notes_on_the_results": {"doubts": ["In HSE06 the polar cell lies 29% of the way from the pure phase to the tetragonal phase, so its piezoelectric constants can be far from an undistorted one's.", "The polar phase's softest strain has a modulus of 36 GPa in r²SCAN+rVV10, 33 GPa in r²SCAN, 33 GPa in PBEsol, 50 GPa in LDA and 27 GPa in HSE06, so the constants d that involve it are uncertain.", "The methods disagree widely on the polar phase's e33, in C/m²: from -1.75 to -0.39.", "In every method the tetragonal cell has distorted with the cell's own period, and only 54 to 62% of the Hf and Zr that could have eight bonds keep them. That can halve its permittivity."]}, "run_times": ["one phase's search with PET-MAD, and its r²SCAN+rVV10 relaxations in our DFT code, 3 runs (94 atoms): 1,105 to 1,613 s each on 4 vCPUs (AMD EPYC).", "one phase's search with PET-MAD, and its r²SCAN+rVV10 relaxations in our DFT code, 3 runs (94 atoms): 1,015 to 1,917 s each on 8 vCPUs (AMD EPYC).", "r²SCAN+rVV10 relaxations and responses to fields and strains, for 3 phases, in our DFT code (94 atoms): 2,628 s on 16 vCPUs (AMD EPYC).", "the phases relaxed again in r²SCAN, in our DFT code, with steps from PET-MAD (94 atoms): 142 s on 8 vCPUs (AMD EPYC).", "r²SCAN relaxations and responses to fields and strains, for 3 phases, in our DFT code (94 atoms): 1,140 s on 16 vCPUs (AMD EPYC).", "the phases relaxed again in PBEsol, in our DFT code, with steps from PET-MAD (94 atoms): 112 s on 8 vCPUs (AMD EPYC).", "PBEsol relaxations and responses to fields and strains, for 3 phases, in our DFT code (94 atoms): 847 s on 16 vCPUs (AMD EPYC).", "the phases relaxed again in LDA, in our DFT code, with steps from PET-MAD (94 atoms): 137 s on 8 vCPUs (AMD EPYC).", "LDA relaxations and responses to fields and strains, for 3 phases, in our DFT code (94 atoms): 708 s on 16 vCPUs (AMD EPYC).", "HSE06 relaxations and responses to fields and strains, for 3 phases, in our DFT code (94 atoms): 414 s on one H200."]}